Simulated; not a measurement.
{"series": "The cleavage of MnP-type crystals on (0 0 1)", "what_changes": "the crystal", "about": "These values are gathered from the members' own records, and the series may have further members that aren't given here. A pair of members is compared in the methods that have both. The methods disagree on it if two put it in opposite orders, each by more than any stated margin, and it's otherwise too close to tell if one is within that margin. Signs are counted likewise. A percentage is null where the mean size is within the margin. Agreement between methods doesn't show that they're right.", "quantities": [{"quantity": "the lowest relaxed work of separation, in J/m²", "methods_and_checks": ["The work of separation is the energy to part the crystal at a cut, per unit area, and so is the sum of the two new faces' energies. The rigid one moves the two sides apart with no atom relaxed, and the traction is its slope with the opening. r²SCAN relaxed a member in VASP 6.6.1 (a patched build), and any other functional is a single point on its structures, strained to its own lattice but for HSE06 and r²SCAN+rVV10. The main method missed its check against published measurements, most of them taken from abstracts or at second hand: Griffith's toughness was off by 64% (1.3 MPa√m) at the median of 12 measured planes of metallic crystals, and too low in 9, as plastic flow adds to the real one, and the order was right in 60% of the pairs whose measurements differ by over 30%. The plane of lowest toughness was one that is seen to cleave most readily in 36 of 47 crystals."], "members": [{"member": "NiSi", "r2SCAN": 3.85, "PBEsol": 4.07, "RPBE": 3.13, "r2SCAN+rVV10": 4.41}, {"member": "NiGe", "r2SCAN": 2.95, "PBEsol": 3.2, "RPBE": 2.2, "r2SCAN+rVV10": 3.53}, {"member": "PdSi", "r2SCAN": 2.62, "PBEsol": 3.03, "RPBE": 1.98, "r2SCAN+rVV10": 3.19}, {"member": "PdGe", "note": "Atoms over 2 Å below the wider slab's faces moved by up to 0.9 Å, which in a metastable crystal may begin another phase. Part of the gain would then be the crystal's, and grow with the slab's thickness.", "r2SCAN": 2.32, "PBEsol": 2.61, "RPBE": 1.68, "r2SCAN+rVV10": 2.89}, {"member": "IrSi", "note": "From either of two starts, a single point for PBEsol's value kept under half the moments of the state that it repeats, so it may be another magnetic state's. From either of two starts, a single point for RPBE's value kept under half the moments of the state that it repeats, so it may be another magnetic state's. r²SCAN gave the host's atoms at the faces moments of up to 0.13 μB, though the crystal isn't a magnet. It tends to overstate metals' magnetism.", "r2SCAN": 4.31, "PBEsol": 4.57, "RPBE": 3.55, "r2SCAN+rVV10": 4.94}, {"member": "PtSi", "note": "In r²SCAN this structure is unstable, or nearly so, even with no load: its lowest phonon is 0.87i THz at Γ, and its stiffness's least eigenvalue 54 GPa. So the values are those of a crystal that may distort only as far as its cell and symmetry allow. The real crystal is stable. ", "r2SCAN": 2.78, "PBEsol": 3.11, "RPBE": 2.17, "r2SCAN+rVV10": 3.38}, {"member": "PtGe", "r2SCAN": 2.22, "PBEsol": 2.51, "RPBE": 1.579, "r2SCAN+rVV10": 2.84}], "agreement": {"margin": 0.03, "all methods": {"on_each_member's_sign": {"agree": 7, "disagree": 0}, "on_each_pair's_order": {"agree": 20, "disagree": 0, "too_close_to_tell": 1}}, "PBEsol against r2SCAN": {"on_each_member's_sign": {"agree": 7, "disagree": 0}, "on_each_pair's_order": {"agree": 21, "disagree": 0}, "mean_difference": 0.293, "mean_absolute_difference_as_percent_of_the_mean_size": 9.7, "mean_absolute_difference_in_changes_between_members_as_percent_of_their_mean_size": 7.9}, "RPBE against r2SCAN": {"on_each_member's_sign": {"agree": 7, "disagree": 0}, "on_each_pair's_order": {"agree": 20, "disagree": 0, "too_close_to_tell": 1}, "mean_difference": -0.68, "mean_absolute_difference_as_percent_of_the_mean_size": 22.6, "mean_absolute_difference_in_changes_between_members_as_percent_of_their_mean_size": 7.8}, "r2SCAN+rVV10 against r2SCAN": {"on_each_member's_sign": {"agree": 7, "disagree": 0}, "on_each_pair's_order": {"agree": 21, "disagree": 0}, "mean_difference": 0.59, "mean_absolute_difference_as_percent_of_the_mean_size": 19.6, "mean_absolute_difference_in_changes_between_members_as_percent_of_their_mean_size": 3.5}}}, {"quantity": "the rigid work of separation, in J/m²", "methods_and_checks": ["The work of separation is the energy to part the crystal at a cut, per unit area, and so is the sum of the two new faces' energies. The rigid one moves the two sides apart with no atom relaxed, and the traction is its slope with the opening. r²SCAN relaxed a member in VASP 6.6.1 (a patched build), and any other functional is a single point on its structures, strained to its own lattice but for HSE06 and r²SCAN+rVV10. The main method missed its check against published measurements, most of them taken from abstracts or at second hand: Griffith's toughness was off by 64% (1.3 MPa√m) at the median of 12 measured planes of metallic crystals, and too low in 9, as plastic flow adds to the real one, and the order was right in 60% of the pairs whose measurements differ by over 30%. The plane of lowest toughness was one that is seen to cleave most readily in 36 of 47 crystals."], "members": [{"member": "NiSi", "r2SCAN": 4.39, "PBEsol": 4.53, "RPBE": 3.59, "r2SCAN+rVV10": 4.94}, {"member": "NiGe", "r2SCAN": 3.38, "PBEsol": 3.53, "RPBE": 2.55, "r2SCAN+rVV10": 3.95}, {"member": "PdSi", "r2SCAN": 3.62, "PBEsol": 3.83, "RPBE": 2.88, "r2SCAN+rVV10": 4.16}, {"member": "PdGe", "note": "Atoms over 2 Å below the wider slab's faces moved by up to 0.9 Å, which in a metastable crystal may begin another phase. Part of the gain would then be the crystal's, and grow with the slab's thickness.", "r2SCAN": 2.88, "PBEsol": 3.06, "RPBE": 2.12, "r2SCAN+rVV10": 3.44}, {"member": "IrSi", "note": "From either of two starts, a single point for PBEsol's value kept under half the moments of the state that it repeats, so it may be another magnetic state's. From either of two starts, a single point for RPBE's value kept under half the moments of the state that it repeats, so it may be another magnetic state's. r²SCAN gave the host's atoms at the faces moments of up to 0.13 μB, though the crystal isn't a magnet. It tends to overstate metals' magnetism.", "r2SCAN": 5.22, "PBEsol": 5.36, "RPBE": 4.34, "r2SCAN+rVV10": 5.85}, {"member": "PtSi", "note": "In r²SCAN this structure is unstable, or nearly so, even with no load: its lowest phonon is 0.87i THz at Γ, and its stiffness's least eigenvalue 54 GPa. So the values are those of a crystal that may distort only as far as its cell and symmetry allow. The real crystal is stable. ", "r2SCAN": 3.65, "PBEsol": 3.8, "RPBE": 2.92, "r2SCAN+rVV10": 4.23}, {"member": "PtGe", "r2SCAN": 2.91, "PBEsol": 3.05, "RPBE": 2.15, "r2SCAN+rVV10": 3.5}], "agreement": {"margin": 0.03, "all methods": {"on_each_member's_sign": {"agree": 7, "disagree": 0}, "on_each_pair's_order": {"agree": 19, "disagree": 0, "too_close_to_tell": 2}}, "PBEsol against r2SCAN": {"on_each_member's_sign": {"agree": 7, "disagree": 0}, "on_each_pair's_order": {"agree": 19, "disagree": 0, "too_close_to_tell": 2}, "mean_difference": 0.159, "mean_absolute_difference_as_percent_of_the_mean_size": 4.3, "mean_absolute_difference_in_changes_between_members_as_percent_of_their_mean_size": 2.9}, "RPBE against r2SCAN": {"on_each_member's_sign": {"agree": 7, "disagree": 0}, "on_each_pair's_order": {"agree": 19, "disagree": 0, "too_close_to_tell": 2}, "mean_difference": -0.786, "mean_absolute_difference_as_percent_of_the_mean_size": 21.1, "mean_absolute_difference_in_changes_between_members_as_percent_of_their_mean_size": 6.5}, "r2SCAN+rVV10 against r2SCAN": {"on_each_member's_sign": {"agree": 7, "disagree": 0}, "on_each_pair's_order": {"agree": 19, "disagree": 0, "too_close_to_tell": 2}, "mean_difference": 0.574, "mean_absolute_difference_as_percent_of_the_mean_size": 15.4, "mean_absolute_difference_in_changes_between_members_as_percent_of_their_mean_size": 3.6}}}, {"quantity": "the peak of the rigid traction, in GPa", "methods_and_checks": ["The work of separation is the energy to part the crystal at a cut, per unit area, and so is the sum of the two new faces' energies. The rigid one moves the two sides apart with no atom relaxed, and the traction is its slope with the opening. r²SCAN relaxed a member in VASP 6.6.1 (a patched build), and any other functional is a single point on its structures, strained to its own lattice but for HSE06 and r²SCAN+rVV10. The main method missed its check against published measurements, most of them taken from abstracts or at second hand: Griffith's toughness was off by 64% (1.3 MPa√m) at the median of 12 measured planes of metallic crystals, and too low in 9, as plastic flow adds to the real one, and the order was right in 60% of the pairs whose measurements differ by over 30%. The plane of lowest toughness was one that is seen to cleave most readily in 36 of 47 crystals."], "members": [{"member": "NiSi", "r2SCAN": 30.7, "PBEsol": 30.9, "RPBE": 26.4, "r2SCAN+rVV10": 31.9}, {"member": "NiGe", "r2SCAN": 22.9, "PBEsol": 22.7, "RPBE": 18.4, "r2SCAN+rVV10": 24.4}, {"member": "PdSi", "r2SCAN": 24.1, "PBEsol": 25.4, "RPBE": 20.7, "r2SCAN+rVV10": 25.4}, {"member": "PdGe", "note": "Atoms over 2 Å below the wider slab's faces moved by up to 0.9 Å, which in a metastable crystal may begin another phase. Part of the gain would then be the crystal's, and grow with the slab's thickness.", "r2SCAN": 18.7, "PBEsol": 20.1, "RPBE": 15.0, "r2SCAN+rVV10": 20.3}, {"member": "IrSi", "note": "From either of two starts, a single point for PBEsol's value kept under half the moments of the state that it repeats, so it may be another magnetic state's. From either of two starts, a single point for RPBE's value kept under half the moments of the state that it repeats, so it may be another magnetic state's. r²SCAN gave the host's atoms at the faces moments of up to 0.13 μB, though the crystal isn't a magnet. It tends to overstate metals' magnetism.", "r2SCAN": 36.2, "PBEsol": 36.6, "RPBE": 31.8, "r2SCAN+rVV10": 37.6}, {"member": "PtSi", "note": "In r²SCAN this structure is unstable, or nearly so, even with no load: its lowest phonon is 0.87i THz at Γ, and its stiffness's least eigenvalue 54 GPa. So the values are those of a crystal that may distort only as far as its cell and symmetry allow. The real crystal is stable. ", "r2SCAN": 26.6, "PBEsol": 27.3, "RPBE": 22.9, "r2SCAN+rVV10": 28.0}, {"member": "PtGe", "r2SCAN": 20.8, "PBEsol": 21.5, "RPBE": 16.7, "r2SCAN+rVV10": 22.5}], "agreement": {"margin": 0.3, "all methods": {"on_each_member's_sign": {"agree": 7, "disagree": 0}, "on_each_pair's_order": {"agree": 21, "disagree": 0}}, "PBEsol against r2SCAN": {"on_each_member's_sign": {"agree": 7, "disagree": 0}, "on_each_pair's_order": {"agree": 21, "disagree": 0}, "mean_difference": 0.643, "mean_absolute_difference_as_percent_of_the_mean_size": 2.7, "mean_absolute_difference_in_changes_between_members_as_percent_of_their_mean_size": 9.6}, "RPBE against r2SCAN": {"on_each_member's_sign": {"agree": 7, "disagree": 0}, "on_each_pair's_order": {"agree": 21, "disagree": 0}, "mean_difference": -4.01, "mean_absolute_difference_as_percent_of_the_mean_size": 15.6, "mean_absolute_difference_in_changes_between_members_as_percent_of_their_mean_size": 7.0}, "r2SCAN+rVV10 against r2SCAN": {"on_each_member's_sign": {"agree": 7, "disagree": 0}, "on_each_pair's_order": {"agree": 21, "disagree": 0}, "mean_difference": 1.44, "mean_absolute_difference_as_percent_of_the_mean_size": 5.6, "mean_absolute_difference_in_changes_between_members_as_percent_of_their_mean_size": 2.9}}}, {"quantity": "Griffith's toughness at its least, in MPa√m", "methods_and_checks": ["The work of separation is the energy to part the crystal at a cut, per unit area, and so is the sum of the two new faces' energies. The rigid one moves the two sides apart with no atom relaxed, and the traction is its slope with the opening. r²SCAN relaxed a member in VASP 6.6.1 (a patched build), and any other functional is a single point on its structures, strained to its own lattice but for HSE06 and r²SCAN+rVV10. The main method missed its check against published measurements, most of them taken from abstracts or at second hand: Griffith's toughness was off by 64% (1.3 MPa√m) at the median of 12 measured planes of metallic crystals, and too low in 9, as plastic flow adds to the real one, and the order was right in 60% of the pairs whose measurements differ by over 30%. The plane of lowest toughness was one that is seen to cleave most readily in 36 of 47 crystals."], "members": [{"member": "NiSi", "r2SCAN": 0.91}, {"member": "NiGe", "r2SCAN": 0.72}, {"member": "PdSi", "r2SCAN": 0.69}, {"member": "PdGe", "note": "Atoms over 2 Å below the wider slab's faces moved by up to 0.9 Å, which in a metastable crystal may begin another phase. Part of the gain would then be the crystal's, and grow with the slab's thickness.", "r2SCAN": 0.58}, {"member": "IrSi", "note": "From either of two starts, a single point for PBEsol's value kept under half the moments of the state that it repeats, so it may be another magnetic state's. From either of two starts, a single point for RPBE's value kept under half the moments of the state that it repeats, so it may be another magnetic state's. r²SCAN gave the host's atoms at the faces moments of up to 0.13 μB, though the crystal isn't a magnet. It tends to overstate metals' magnetism.", "r2SCAN": 1.07}, {"member": "PtGe", "r2SCAN": 0.65}]}]}